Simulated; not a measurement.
{"formula": "Pt7AlSi2", "space_group": "I4/mmm", "property": "relaxed structure and formation energy", "method": {"name": "r²SCAN", "program": "our DFT code", "known_error": "On alloys and other crystals with few anions or none in our tests, it missed measured formation enthalpies by 0.05 eV per atom and volumes by 1.5% on average. Its competing phases and elements may have used any of our builds. Put on one zero, their energies agreed within 0.13 meV per atom in nine of ten, but about one magnetic run in fifty ended in another state."}, "notes": ["A learned potential took the relaxation's first steps, and DFT finished it. No distortion of lower symmetry was looked for, except any that an order of spins or orbitals brings, so the crystal may be unstable against one.", "The values with spin–orbit coupling rest on a further run, with no atom moved. All the others leave it out. In our tests on six compounds, our DFT code and VASP differed by 0.01 eV per atom on average in the coupling's effect on the formation energy.", "The hull is built from a list of measured and predicted phases of these elements, in the same method. Most of those were relaxed by a learned potential and then loosely by DFT, which in a few left the potential's cell as it was.", "In our tests the cohesive energies of 22 transition metals missed by 0.4 eV per atom on average, and a compound carries its elements' errors in proportion.", "The states at the Fermi level are averaged over about 0.1 eV.", "A label such as Pt1 counts that element's sites, in the structure's order.", "The formation energy is relative to fcc Pt, fcc Al and diamond Si.", "Our list of phases has no other structure of this formula, so none was compared."], "structure": {"cell": {"a": 3.955, "c": 19.4}, "sites": [["Pt", "2a", 0, 0, 0], ["Pt", "4d", 0, 0.5, 0.25], ["Pt", "8g", 0, 0.5, 0.1009], ["Al", "2b", 0, 0, 0.5], ["Si", "4e", 0, 0, 0.1734]], "relaxed_in": "r²SCAN", "before_relaxation": {"source": "a guess, made by putting other elements into another crystal's structure, and relaxing or resizing it with learned potentials", "space_group": "I4/mmm", "cell": {"a": 3.947, "c": 19.486}, "sites": [["Pt", "2a", 0, 0, 0], ["Pt", "4d", 0, 0.5, 0.25], ["Pt", "8g", 0, 0.5, 0.1005], ["Al", "2b", 0, 0, 0.5], ["Si", "4e", 0, 0, 0.1736]]}}, "values": {"formation_energy_eV_per_atom": -0.754, "energy_above_hull_meV_per_atom": 10, "cohesive_energy_eV_per_atom": 6.02, "band_gap_eV": 0.0, "states_at_fermi_level_per_eV_per_atom": 0.34, "unenhanced_sommerfeld_coefficient_mJ_per_K2_per_mol_of_atoms": 0.81, "density_g_per_cm3": 15.86, "volume_Å3_per_atom": 15.17, "magnetic_order": "none", "formation_energy_with_spin_orbit_eV_per_atom": -0.716, "band_gap_with_spin_orbit_eV": 0.0, "states_at_fermi_level_with_spin_orbit_per_eV_per_atom": 0.37, "dimensions_of_bonding": 3, "is_polar": false, "nearest_neighbours_Å": {"Pt–Si": 2.43, "Pt–Al": 2.78, "Pt–Pt": 2.78}, "neighbours": {"Pt1": "8 Pt at 2.78 Å and 4 Al at 2.80 Å [cuboctahedron]", "Pt2": "4 Si at 2.47 Å and 6 Pt (4 at 2.80 and 2 at 2.89 Å)", "Pt3": "2 Si at 2.43 Å (109° apart), 7 Pt (2 at 2.78, 4 at 2.80 and 1 at 2.89 Å) and 2 Al at 2.78 Å", "Al": "12 Pt (8 at 2.78 and 4 at 2.80 Å) [cuboctahedron]", "Si": "8 Pt (4 at 2.43 and 4 at 2.47 Å) [cube]"}, "shortest_distances_of_other_pairs_Å": {"Al–Al": 3.95, "Si–Si": 3.95}, "lowest_mixture_of_other_formulas": [{"formula": "Pt5Si2", "space_group": "I4/m", "share_of_atoms": 0.467, "formation_energy_eV_per_atom": -0.69, "structure_is_from": "our own calculations"}, {"formula": "Pt4AlSi", "space_group": "P4/mmm", "share_of_atoms": 0.4, "formation_energy_eV_per_atom": -0.861, "structure_is_by_analogy": true}, {"formula": "Pt3Al", "space_group": "P4/mbm", "share_of_atoms": 0.133, "formation_energy_eV_per_atom": -0.736, "structure_is_from": "the Materials Project"}], "energy_above_that_mixture_meV_per_atom": 10}, "notes_on_the_results": {"notes": ["The relaxed crystal is itself among the listed phases, one built by analogy with a form of Pt₇InSi₂.", "No lower state came from starting with parallel or opposed spins."]}, "run_times": {"relaxation_and_ground_state": ["The learned potential PET-MAD, first guess at the structure, which DFT may not use (10 atoms): 11 s on 4 vCPUs (AMD EPYC).", "Our DFT code, r²SCAN single point, 8 runs: from 7 s (10 atoms, 243 k-points, light settings) to 24 s (20 atoms, 100 k-points, spin-polarised, light settings) on 4 vCPUs (AMD EPYC), summing to 1.7 min.", "Our DFT code, r²SCAN single point, 2 runs (20 atoms, 100 k-points, spin-polarised, light settings): 13 s each on 16 vCPUs (AMD EPYC).", "Our DFT code, r²SCAN relaxation (10 atoms, 256 k-points, 6 steps): 19 s on 4 vCPUs (AMD EPYC).", "Our DFT code, r²SCAN relaxation (10 atoms, 675 k-points, 4 steps): 10 s on 16 vCPUs (AMD EPYC).", "Our DFT code, r²SCAN single point with band energies (10 atoms, 288 k-points, bands at 157 k-points): 10 s on 16 vCPUs (AMD EPYC).", "Our DFT code, r²SCAN single point with density of states (10 atoms, 144 k-points, 1,152-point k-mesh for the density of states): 21 s on 4 vCPUs (AMD EPYC).", "Our DFT code, r²SCAN+SOC single point with density of states (10 atoms, 144 k-points, 1,152-point k-mesh for the density of states): 21 s on 16 vCPUs (AMD EPYC).", "Together these used 28 vCPU-minutes."]}}